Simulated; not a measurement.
{"series": "Ions by the loss of NMe2 from MH2(NMe2), in the gas", "what_changes": "the central atom, M", "about": "These values are gathered from the members' own records, and the series may have further members that aren't given here. A pair of members is compared in the methods that have both. The methods disagree on it if two put it in opposite orders, each by more than any stated margin, and it's otherwise too close to tell if one is within that margin. Signs are counted likewise. A percentage is null where the mean size is within the margin. Agreement between methods doesn't show that they're right.", "quantities": [{"quantity": "the threshold at 0 K of dissociative attachment, with the electron on what is lost, in eV", "methods_and_checks": ["A threshold is the least energy that an electron has to bring for the parts at rest, with no barrier or resonance calculated, and a negative one means that the step gives out energy. Single points in PySCF, in a triple-zeta basis with diffuse functions (quadruple zeta for CCSD(T)), on ωB97X-D3(BJ) structures, with a shared spin–orbit shift and, unless the value is vertical, zero-point energy. A member may never have been made. Each ion has the lowest form that any start reached. Other isomers weren't searched for, and may lie lower. Thresholds of attachment aren't checked against measurements."], "members": [{"member": "e⁻ + BH2(NMe2) → BH2 + NMe2⁻", "ωB97M-V": 5.23, "PBE0-D3(BJ)": 5.12, "r²SCAN-D4": 4.92, "B2GP-PLYP-D3(BJ)": 5.14, "CCSD(T)": 5.17}, {"member": "e⁻ + AlH2(NMe2) → AlH2 + NMe2⁻", "ωB97M-V": 3.65, "PBE0-D3(BJ)": 3.44, "r²SCAN-D4": 3.37, "B2GP-PLYP-D3(BJ)": 3.62, "CCSD(T)": 3.62}, {"member": "e⁻ + GaH2(NMe2) → GaH2 + NMe2⁻", "ωB97M-V": 2.93, "PBE0-D3(BJ)": 2.89, "r²SCAN-D4": 2.82, "B2GP-PLYP-D3(BJ)": 3.06, "CCSD(T)": 3.06}, {"member": "e⁻ + InH2(NMe2) → InH2 + NMe2⁻", "ωB97M-V": 2.23, "PBE0-D3(BJ)": 2.16, "r²SCAN-D4": 2.06, "B2GP-PLYP-D3(BJ)": 2.32, "CCSD(T)": 2.3}, {"member": "e⁻ + SiH2(NMe2) → SiH2 + NMe2⁻", "ωB97M-V": 2.39, "PBE0-D3(BJ)": 2.67, "r²SCAN-D4": 2.7, "B2GP-PLYP-D3(BJ)": 2.6, "CCSD(T)": 2.46}, {"member": "e⁻ + GeH2(NMe2) → GeH2 + NMe2⁻", "ωB97M-V": 1.54, "PBE0-D3(BJ)": 1.73, "r²SCAN-D4": 1.75, "B2GP-PLYP-D3(BJ)": 1.73, "CCSD(T)": 1.62}, {"member": "e⁻ + SnH2(NMe2) → SnH2 + NMe2⁻", "ωB97M-V": 1.08, "PBE0-D3(BJ)": 1.2, "r²SCAN-D4": 1.22, "B2GP-PLYP-D3(BJ)": 1.17, "CCSD(T)": 1.1}, {"member": "e⁻ + PH2(NMe2) → PH2 + NMe2⁻", "ωB97M-V": 2.36, "PBE0-D3(BJ)": 2.27, "r²SCAN-D4": 2.07, "B2GP-PLYP-D3(BJ)": 2.3, "CCSD(T)": 2.29}, {"member": "e⁻ + AsH2(NMe2) → AsH2 + NMe2⁻", "ωB97M-V": 1.78, "PBE0-D3(BJ)": 1.78, "r²SCAN-D4": 1.62, "B2GP-PLYP-D3(BJ)": 1.82, "CCSD(T)": 1.79}, {"member": "e⁻ + SbH2(NMe2) → SbH2 + NMe2⁻", "ωB97M-V": 1.54, "PBE0-D3(BJ)": 1.53, "r²SCAN-D4": 1.39, "B2GP-PLYP-D3(BJ)": 1.6, "CCSD(T)": 1.56}], "agreement": {"margin": 0.05, "all methods": {"on_each_member's_sign": {"agree": 10, "disagree": 0}, "on_each_pair's_order": {"agree": 41, "disagree": 1, "too_close_to_tell": 3}}, "PBE0-D3(BJ) against ωB97M-V": {"on_each_member's_sign": {"agree": 10, "disagree": 0}, "on_each_pair's_order": {"agree": 42, "disagree": 0, "too_close_to_tell": 3}, "mean_difference": 0.006, "mean_absolute_difference_as_percent_of_the_mean_size": 4.5, "mean_absolute_difference_in_changes_between_members_as_percent_of_their_mean_size": 12.8}, "r²SCAN-D4 against ωB97M-V": {"on_each_member's_sign": {"agree": 10, "disagree": 0}, "on_each_pair's_order": {"agree": 41, "disagree": 1, "too_close_to_tell": 3}, "mean_difference": -0.081, "mean_absolute_difference_as_percent_of_the_mean_size": 8.6, "mean_absolute_difference_in_changes_between_members_as_percent_of_their_mean_size": 18.6}, "B2GP-PLYP-D3(BJ) against ωB97M-V": {"on_each_member's_sign": {"agree": 10, "disagree": 0}, "on_each_pair's_order": {"agree": 42, "disagree": 0, "too_close_to_tell": 3}, "mean_difference": 0.063, "mean_absolute_difference_as_percent_of_the_mean_size": 4.0, "mean_absolute_difference_in_changes_between_members_as_percent_of_their_mean_size": 8.9}, "CCSD(T) against ωB97M-V": {"on_each_member's_sign": {"agree": 10, "disagree": 0}, "on_each_pair's_order": {"agree": 42, "disagree": 0, "too_close_to_tell": 3}, "mean_difference": 0.024, "mean_absolute_difference_as_percent_of_the_mean_size": 2.3, "mean_absolute_difference_in_changes_between_members_as_percent_of_their_mean_size": 5.7}}}, {"quantity": "the threshold at 0 K of dissociative ionisation, in eV", "methods_and_checks": ["A threshold is the least energy that an electron has to bring for the parts at rest, with no barrier or resonance calculated, and a negative one means that the step gives out energy. Single points in PySCF, in a triple-zeta basis with diffuse functions (quadruple zeta for CCSD(T)), on ωB97X-D3(BJ) structures, with a shared spin–orbit shift and, unless the value is vertical, zero-point energy. A member may never have been made. Each ion has the lowest form that any start reached. Other isomers weren't searched for, and may lie lower. The check that follows covers only the members that are marked as within it. On 16 measured thresholds of dissociative ionisation (of halomethanes, three hydrides and three carbonyls), ωB97M-V is off by a mean of 0.25 eV (2.1%), which passes the limit of 3% that was set beforehand, as do its trends."], "members": [{"member": "e⁻ + BH2(NMe2) → BH2⁺ + NMe2 + 2 e⁻", "ωB97M-V": 13.85, "PBE0-D3(BJ)": 13.94, "r²SCAN-D4": 13.87, "B2GP-PLYP-D3(BJ)": 13.81, "CCSD(T)": 13.89}, {"member": "e⁻ + AlH2(NMe2) → AlH2⁺ + NMe2 + 2 e⁻", "ωB97M-V": 11.08, "PBE0-D3(BJ)": 11.06, "r²SCAN-D4": 11.05, "B2GP-PLYP-D3(BJ)": 11.14, "CCSD(T)": 11.23}, {"member": "e⁻ + GaH2(NMe2) → GaH2⁺ + NMe2 + 2 e⁻", "ωB97M-V": 10.36, "PBE0-D3(BJ)": 10.33, "r²SCAN-D4": 10.38, "B2GP-PLYP-D3(BJ)": 10.47, "CCSD(T)": 10.57}, {"member": "e⁻ + InH2(NMe2) → InH2⁺ + NMe2 + 2 e⁻", "ωB97M-V": 9.36, "PBE0-D3(BJ)": 9.27, "r²SCAN-D4": 9.26, "B2GP-PLYP-D3(BJ)": 9.43, "CCSD(T)": 9.49}, {"member": "e⁻ + SiH2(NMe2) → SiH2⁺ + NMe2 + 2 e⁻", "ωB97M-V": 11.91, "PBE0-D3(BJ)": 12.0, "r²SCAN-D4": 11.97, "B2GP-PLYP-D3(BJ)": 11.96, "CCSD(T)": 12.08}, {"member": "e⁻ + GeH2(NMe2) → GeH2⁺ (as loosely held pieces) + NMe2 + 2 e⁻", "note": "GeH2⁺ has 2 stretched or broken Ge–H bonds (2.19 Å) and 1 new H–H contact at a bonding distance (0.77 Å). Without the long bonds, its pieces are Ge (Hirshfeld charge +0.82) and H2 (Hirshfeld charge +0.18). So this value isn't comparable with an intact ion's.", "ωB97M-V": 10.74, "PBE0-D3(BJ)": 10.93, "r²SCAN-D4": 11.06, "B2GP-PLYP-D3(BJ)": 10.93, "CCSD(T)": 11.02}, {"member": "e⁻ + SnH2(NMe2) → SnH2⁺ (as loosely held pieces) + NMe2 + 2 e⁻", "note": "SnH2⁺ has 2 stretched or broken Sn–H bonds (2.47 Å) and 1 new H–H contact at a bonding distance (0.76 Å). Without the long bonds, its pieces are Sn (Hirshfeld charge +0.86) and H2 (Hirshfeld charge +0.14). So this value isn't comparable with an intact ion's.", "ωB97M-V": 9.27, "PBE0-D3(BJ)": 9.35, "r²SCAN-D4": 9.44, "B2GP-PLYP-D3(BJ)": 9.26, "CCSD(T)": 9.36}, {"member": "e⁻ + PH2(NMe2) → PH2⁺ + NMe2 + 2 e⁻", "ωB97M-V": 12.51, "PBE0-D3(BJ)": 12.66, "r²SCAN-D4": 12.63, "B2GP-PLYP-D3(BJ)": 12.55, "CCSD(T)": 12.59}, {"member": "e⁻ + AsH2(NMe2) → AsH2⁺ + NMe2 + 2 e⁻", "ωB97M-V": 11.56, "PBE0-D3(BJ)": 11.66, "r²SCAN-D4": 11.69, "B2GP-PLYP-D3(BJ)": 11.63, "CCSD(T)": 11.65}, {"member": "e⁻ + SbH2(NMe2) → SbH2⁺ + NMe2 + 2 e⁻", "ωB97M-V": 10.64, "PBE0-D3(BJ)": 10.67, "r²SCAN-D4": 10.67, "B2GP-PLYP-D3(BJ)": 10.67, "CCSD(T)": 10.67}], "agreement": {"margin": 0.05, "all methods": {"on_each_member's_sign": {"agree": 10, "disagree": 0}, "on_each_pair's_order": {"agree": 43, "disagree": 1, "too_close_to_tell": 1}}, "PBE0-D3(BJ) against ωB97M-V": {"on_each_member's_sign": {"agree": 10, "disagree": 0}, "on_each_pair's_order": {"agree": 44, "disagree": 1}, "mean_difference": 0.059, "mean_absolute_difference_as_percent_of_the_mean_size": 0.8, "mean_absolute_difference_in_changes_between_members_as_percent_of_their_mean_size": 6.2}, "r²SCAN-D4 against ωB97M-V": {"on_each_member's_sign": {"agree": 10, "disagree": 0}, "on_each_pair's_order": {"agree": 43, "disagree": 1, "too_close_to_tell": 1}, "mean_difference": 0.074, "mean_absolute_difference_as_percent_of_the_mean_size": 0.9, "mean_absolute_difference_in_changes_between_members_as_percent_of_their_mean_size": 8.2}, "B2GP-PLYP-D3(BJ) against ωB97M-V": {"on_each_member's_sign": {"agree": 10, "disagree": 0}, "on_each_pair's_order": {"agree": 45, "disagree": 0}, "mean_difference": 0.057, "mean_absolute_difference_as_percent_of_the_mean_size": 0.6, "mean_absolute_difference_in_changes_between_members_as_percent_of_their_mean_size": 4.3}, "CCSD(T) against ωB97M-V": {"on_each_member's_sign": {"agree": 10, "disagree": 0}, "on_each_pair's_order": {"agree": 45, "disagree": 0}, "mean_difference": 0.127, "mean_absolute_difference_as_percent_of_the_mean_size": 1.1, "mean_absolute_difference_in_changes_between_members_as_percent_of_their_mean_size": 5.5}}}, {"quantity": "the threshold at 0 K of dissociative attachment, with the electron on what remains, in eV", "methods_and_checks": ["A threshold is the least energy that an electron has to bring for the parts at rest, with no barrier or resonance calculated, and a negative one means that the step gives out energy. Single points in PySCF, in a triple-zeta basis with diffuse functions (quadruple zeta for CCSD(T)), on ωB97X-D3(BJ) structures, with a shared spin–orbit shift and, unless the value is vertical, zero-point energy. A member may never have been made. Each ion has the lowest form that any start reached. Other isomers weren't searched for, and may lie lower. Thresholds of attachment aren't checked against measurements."], "members": [{"member": "e⁻ + BH2(NMe2) → BH2⁻ + NMe2", "note": "The singlet of BH2⁻ lies too close to its triplet to be sure of its spin.", "ωB97M-V": 5.43, "PBE0-D3(BJ)": 5.11, "r²SCAN-D4": 4.84, "B2GP-PLYP-D3(BJ)": 5.46, "CCSD(T)": 5.42}, {"member": "e⁻ + AlH2(NMe2) → AlH2⁻ + NMe2", "ωB97M-V": 3.01, "PBE0-D3(BJ)": 2.85, "r²SCAN-D4": 2.84, "B2GP-PLYP-D3(BJ)": 3.15, "CCSD(T)": 3.01}, {"member": "e⁻ + GaH2(NMe2) → GaH2⁻ + NMe2", "ωB97M-V": 2.22, "PBE0-D3(BJ)": 2.17, "r²SCAN-D4": 2.12, "B2GP-PLYP-D3(BJ)": 2.45, "CCSD(T)": 2.38}, {"member": "e⁻ + InH2(NMe2) → InH2⁻ + NMe2", "ωB97M-V": 1.34, "PBE0-D3(BJ)": 1.24, "r²SCAN-D4": 1.16, "B2GP-PLYP-D3(BJ)": 1.46, "CCSD(T)": 1.4}, {"member": "e⁻ + SiH2(NMe2) → SiH2⁻ + NMe2", "ωB97M-V": 1.88, "PBE0-D3(BJ)": 1.83, "r²SCAN-D4": 1.72, "B2GP-PLYP-D3(BJ)": 2.03, "CCSD(T)": 1.91}, {"member": "e⁻ + GeH2(NMe2) → GeH2⁻ + NMe2", "ωB97M-V": 1.0, "PBE0-D3(BJ)": 0.97, "r²SCAN-D4": 0.86, "B2GP-PLYP-D3(BJ)": 1.16, "CCSD(T)": 1.07}, {"member": "e⁻ + SnH2(NMe2) → SnH2⁻ + NMe2", "ωB97M-V": 0.41, "PBE0-D3(BJ)": 0.36, "r²SCAN-D4": 0.28, "B2GP-PLYP-D3(BJ)": 0.52, "CCSD(T)": 0.44}, {"member": "e⁻ + PH2(NMe2) → PH2⁻ + NMe2", "ωB97M-V": 1.6, "PBE0-D3(BJ)": 1.52, "r²SCAN-D4": 1.35, "B2GP-PLYP-D3(BJ)": 1.65, "CCSD(T)": 1.59}, {"member": "e⁻ + AsH2(NMe2) → AsH2⁻ + NMe2", "ωB97M-V": 1.06, "PBE0-D3(BJ)": 1.01, "r²SCAN-D4": 0.86, "B2GP-PLYP-D3(BJ)": 1.16, "CCSD(T)": 1.08}, {"member": "e⁻ + SbH2(NMe2) → SbH2⁻ + NMe2", "ωB97M-V": 0.69, "PBE0-D3(BJ)": 0.63, "r²SCAN-D4": 0.52, "B2GP-PLYP-D3(BJ)": 0.81, "CCSD(T)": 0.74}], "agreement": {"margin": 0.05, "all methods": {"on_each_member's_sign": {"agree": 10, "disagree": 0}, "on_each_pair's_order": {"agree": 44, "disagree": 0, "too_close_to_tell": 1}}, "PBE0-D3(BJ) against ωB97M-V": {"on_each_member's_sign": {"agree": 10, "disagree": 0}, "on_each_pair's_order": {"agree": 44, "disagree": 0, "too_close_to_tell": 1}, "mean_difference": -0.095, "mean_absolute_difference_as_percent_of_the_mean_size": 5.1, "mean_absolute_difference_in_changes_between_members_as_percent_of_their_mean_size": 5.3}, "r²SCAN-D4 against ωB97M-V": {"on_each_member's_sign": {"agree": 10, "disagree": 0}, "on_each_pair's_order": {"agree": 44, "disagree": 0, "too_close_to_tell": 1}, "mean_difference": -0.209, "mean_absolute_difference_as_percent_of_the_mean_size": 11.2, "mean_absolute_difference_in_changes_between_members_as_percent_of_their_mean_size": 8.0}, "B2GP-PLYP-D3(BJ) against ωB97M-V": {"on_each_member's_sign": {"agree": 10, "disagree": 0}, "on_each_pair's_order": {"agree": 44, "disagree": 0, "too_close_to_tell": 1}, "mean_difference": 0.121, "mean_absolute_difference_as_percent_of_the_mean_size": 6.5, "mean_absolute_difference_in_changes_between_members_as_percent_of_their_mean_size": 4.1}, "CCSD(T) against ωB97M-V": {"on_each_member's_sign": {"agree": 10, "disagree": 0}, "on_each_pair's_order": {"agree": 44, "disagree": 0, "too_close_to_tell": 1}, "mean_difference": 0.04, "mean_absolute_difference_as_percent_of_the_mean_size": 2.4, "mean_absolute_difference_in_changes_between_members_as_percent_of_their_mean_size": 3.5}}}]}